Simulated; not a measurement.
{"formula": "SrMgZnIn2", "space_group": "I4mm", "property": "Bader charges", "method": {"name": "r²SCAN, with Bader's analysis of the density", "program": "our DFT code", "known_error": "In our tests on over 100 crystals, our DFT code's and VASP's mean charges of an element differed by 0.01 e in the median, and by about 0.3 e at most, in perchlorates, where our DFT code's match a calculation with all the electrons."}, "notes": ["A Bader charge is not an oxidation state: in a salt it's usually smaller, and in an alloy it also counts how the atoms share the space.", "Our own script averages the atoms' charges, and gives any maximum of the density on a bond between two like atoms of a non-metal or metalloid to those atoms.", "Electrons between the atoms, as in an electride, count as an atom's unless the density has a maximum there."], "values": {"mean_charges_e": {"Sr": 1.34, "Mg": 1.21, "Zn": -0.98, "In": -0.79}, "mean_basin_volumes_Å3": {"Sr": 21.9, "Mg": 10.7, "Zn": 28.6, "In": 33.7}}, "structure": {"cell": {"a": 4.581, "c": 12.257}, "sites": [["Sr", "2a", 0, 0, 0], ["Mg", "2a", 0, 0, 0.3848], ["Zn", "2a", 0, 0, 0.601], ["In", "4b", 0, 0.5, 0.2346]], "relaxed_in": "r²SCAN", "starting_structure": "a calculated one from the Open Quantum Materials Database"}, "ground_state": {"method": "r²SCAN", "program": "our DFT code", "energy_above_hull_meV_per_atom": 102, "magnetic_order": "none"}, "run_times": {"this_property": ["Our DFT code, r²SCAN single point with Bader charges (5 atoms, 800 k-points): 23 s on 4 vCPUs (Intel Xeon)."]}}